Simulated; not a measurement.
{"step": "Ti(NH)I4* → Ti(NH)I3* + I*", "face": "TiN(100)", "about": "Part of a network of reactions for the thermal atomic layer deposition of TiN on itself. The slab was cut from the crystal at rev-vdW-DF2's lattice (a = 4.230 Å), and is 6.4 Å thick, with its lowest 50% of atoms held and N and Ti outermost. In rev-vdW-DF2 it had the lowest surface energy of 6 endings with the film's own formula, of 6 low-index faces that aren't polar, each in its smallest cell. In rev-vdW-DF2's tests of this slab with Cl, CO and an adatom, a finer k-mesh than the energies' moved an energy of adsorption by up to 0.03 eV (1.4%), a wider cell (where the site was the same) by 0.010 eV (0.5%), and more held layers by 0.12 eV (6.2%), where the percentages are of those energies' mean size. Its low work function can bring the program's warning of density in the vacuum, but 7.5 Å more vacuum moved the energies of NH₃, NH₂ and Br by under 0.001 eV (0.1% of their binding). Vibrations are taken on a rigid slab, so by the reduced mass the stretch of a bond to one of its N, other than H's, can be a quarter or more too low.", "method": "Plane-wave PAW DFT in our DFT code. rev-vdW-DF2 made the structures and vibrations, from starts that learned potentials proposed, and r²SCAN+rVV10, optB88-vdW and RPBE are single points on those structures. optB88-vdW is close kin to rev-vdW-DF2, so their agreement shows little, and RPBE has no dispersion, so it binds large fragments too weakly. A star marks what is adsorbed. Each fragment is alone in its cell on a clean face, where a film that grows is crowded and rough. Energies are electronic, with no zero-point energy unless they say so. The slab is Ti48N48, with its lowest 48 atoms held, in a cell of 1.07 nm² by 25 Å, with a dipole correction. Its k-mesh is 2×2 shifted for structures and 3×3 for energies, which are extrapolated from a Gaussian smearing of 0.2 eV. Each energy had a search for lower electronic states. rev-vdW-DF2's also tested for a magnet, and the other methods have spin only where it found one. Wavenumbers are with the slab held still, so by the reduced mass the stretch of a bond to one of its atoms is too low, by up to about half where that atom is much the lighter. Reactants and products are each at their lowest found, and apart, from runs that aren't among those timed here. Atoms count as bonded within 1.22 times the sum of their covalent radii plus 0.1 Å, and hollows of different stacking aren't told apart.", "search": "The learned potential PET-MAD began 18 scans and 40 guesses with the bonds half made, and refined the lowest, which it also tried at 24 other places. Another learned potential climbed from 32 copies of the lowest tops. DFT tried 3 of the lowest paths, and a lower one may exist. Moves between sites and conformers are taken to be faster than the step. One calculator jumped between all these structures, which is the likely cause of any warning on its trajectory's energy.", "known_errors": ["Against 15 barriers of small molecules on Ru, Rh, Ir and NiAl, derived from measurements (three are those of functionals that match molecular beams, one of them RPBE), the mean absolute error was 0.41 eV (46% of the mean size) in rev-vdW-DF2, 0.50 (55%) in r²SCAN+rVV10, 0.35 (39%) in optB88-vdW and 0.16 (18%) in RPBE. On average rev-vdW-DF2 put the 7 from the gas 0.56 eV (77%) too low, the 5 splittings on the surface 0.29 eV (31%) too low and the 3 recombinations 0.28 eV (22%) too high. In rev-vdW-DF2, 29 differences between them of over 0.2 eV (0.87 on average) were 58% off, and 86% had the right sign. So rev-vdW-DF2 missed our pass mark (0.2 eV and 25%, with differences under 50% off and 85% right in sign). RPBE met it. Trends between faces are barely tested. No measured case had a halogen, a precursor or a large ligand, or was on Mo or a silicide.", "In all 26 whole reactions that were checked against tabulated enthalpies (of metal halides, carbonyls and RuO₄), all four methods put the way from the gaseous precursor to the film too far uphill, by a mean 1.6 to 1.9 eV a molecule (47% to 57% of the mean size). Their spread doesn't show this error, and how it's shared among the steps is unknown.", "A random 162 steps were searched again on PET-MAD alone, about three times as hard and from another seed. In rev-vdW-DF2 its top was over 0.1 eV lower (about 14% of a typical barrier) in 24, and that much higher in 11. Only 10 of the lower ones were converged saddles that lead to the products, and those were at most 0.5 eV lower.", "As a test of the program alone, VASP made r²SCAN+rVV10 single points on the same structures for 1099 steps of smaller fragments without spin. Its barriers differed from our DFT code's by a mean 0.004 eV (0.6% of their mean size), and by at most 0.03."], "outcome": "The top is a saddle that was converged on DFT's forces, with a negative curvature along its mode. DFT relaxations from its two sides gave the structures before and after it. Those could stop at 0.05 eV/Å, so either may be a shelf and no true minimum.", "top_above_the_reactants_eV": {"rev-vdW-DF2": 0.24, "r²SCAN+rVV10": 0.26, "optB88-vdW": 0.22, "RPBE": 0.17, "range": "0.09 eV, 40% of their mean size (0.04 eV without RPBE)"}, "reaction_energy_eV": {"rev-vdW-DF2": -1.1, "r²SCAN+rVV10": -1.24, "optB88-vdW": -1.12, "RPBE": -1.09, "range": "0.15 eV, 13% of their mean size (0.14 eV without RPBE)", "signs": "agree"}, "rates": {"about": "By transition-state theory, at kT/h over the highest in free energy of the top and the two sides, with no tunnelling, diffusion or count of equivalent paths. Where two fragments meet, a constant is per site, and is to be multiplied by both coverages. The adsorbate's atoms vibrate harmonically on a rigid slab, with imaginary modes and those under 50 cm⁻¹ raised to that, which understates the entropy of what is loosely bound.", "°C": [200, 300, 400], "forward": {"rev-vdW-DF2_zero_point_change_to_the_top_eV": 0.0, "rev-vdW-DF2_prefactor_over_the_top_at_300_°C_per_s": "2.0e+12", "log10_rate_constant_per_s": {"rev-vdW-DF2": [9.7, 10.2, 10.5], "r²SCAN+rVV10": [9.5, 10.0, 10.3], "optB88-vdW": [9.9, 10.3, 10.6], "RPBE": [10.5, 10.9, 11.1], "range": [1.0, 0.9, 0.8], "range_without_RPBE": [0.4, 0.3, 0.3]}}, "backward": {"rev-vdW-DF2_zero_point_change_to_the_top_eV": 0.0, "rev-vdW-DF2_prefactor_over_the_top_at_300_°C_per_s": "1.9e+12", "log10_rate_constant_per_s": {"rev-vdW-DF2": [-2.0, 0.5, 2.3], "r²SCAN+rVV10": [-3.7, -0.9, 1.0], "optB88-vdW": [-2.0, 0.5, 2.3], "RPBE": [-1.1, 1.2, 2.9], "range": [2.6, 2.1, 1.9], "range_without_RPBE": [1.7, 1.4, 1.3]}}}, "in_rev-vdW-DF2": {"apart": {"Ti(NH)I4*": "Ti to 1 N and 3 Ti; I to 1 Ti (×3); N to 1 Ti", "Ti(NH)I3*": "Ti to 1 N and 4 Ti; I to 1 Ti (×3); N to 1 Ti", "I*": "I to 1 Ti"}, "along_the_path": {"before": {"eV_against_the_top_on_the_structures_mesh": -0.25, "parting_Ti1–I2_Å": 3.03, "bonded": "Ti to 1 N and 3 Ti; I to 1 Ti (×3); N to 1 Ti"}, "top": {"eV_against_the_top_on_the_structures_mesh": 0.0, "parting_Ti1–I2_Å": 4.44, "bonded": "Ti to 1 N and 3 Ti; I to 1 Ti (×3); N to 1 Ti"}, "after": {"eV_against_the_top_on_the_structures_mesh": -0.04, "parting_Ti1–I2_Å": 5.28, "bonded": "Ti to 1 N and 3 Ti; I to 1 Ti (×3); N to 1 Ti"}}, "at_the_top": {"bonds_to_the_slab_Å": {"Ti1–N(s)": [2.21], "Ti1–Ti(s)": [2.92, 3.24, 3.3], "I2–Ti(s)": [2.83], "I3–Ti(s)": [2.81], "I4–Ti(s)": [2.82], "N6–Ti(s)": [2.01]}, "own_bonds_Å": {"Ti1–I3": 2.79, "Ti1–I4": 2.8, "Ti1–I5": 2.71, "Ti1–N6": 1.8, "N6–H7": 1.03}, "bader_charge_e": -1.21, "bader_charges_e": {"Ti1": 1.67, "I2": -0.55, "I3": -0.49, "I4": -0.51, "I5": -0.5, "N6": -1.23, "H7": 0.4}, "work_function_eV": {"clean": 3.17, "with_it": 5.37}, "d_band_centre_of_the_bonded_atoms_when_clean_eV": 0.79, "largest_move_of_a_slab_atom_Å": 0.24, "wavenumbers_cm-1": "9i 15 32 35 41 49 77 83 103 106 117 119 152 198 247 252 452 495 640 724 3398", "structure_Å": "Ti1 0.00 0.00 2.40; I2 -2.20 3.85 2.71; I3 -2.76 -0.27 2.71; I4 2.54 1.14 2.74; I5 -0.03 0.11 5.10; N6 0.41 -1.73 2.09; H7 0.60 -2.50 2.74; Ti(s) 2.09 0.81 -0.02; Ti(s) -2.15 -0.06 -0.02; Ti(s) 0.40 -1.74 0.08; N(s) -0.04 0.37 0.23; Ti(s) -2.93 4.11 -0.01"}}, "run_times": ["a search for a fragment's poses with the learned potential PET-MAD (103 atoms): 749 s on 16 vCPUs (Intel Xeon).", "a search for a step's saddles with the learned potential PET-MAD (103 atoms): 383 s on 16 vCPUs (AMD EPYC).", "rev-vdW-DF2 search for a saddle and its ends in our DFT code, with the learned potential PET-MAD choosing the steps, 2 runs (103 atoms): 616 to 855 s each on 16 vCPUs (AMD EPYC, Intel Xeon).", "rev-vdW-DF2 relaxation of a slab in our DFT code (96 atoms): 72 s on 16 vCPUs (Intel Xeon).", "rev-vdW-DF2 single point on a slab in our DFT code, with a search for lower electronic states, 3 runs (96 to 103 atoms): 53 to 611 s each on 16 vCPUs (AMD EPYC, Intel Xeon).", "r²SCAN+rVV10 single point on a slab in our DFT code, with a search for lower electronic states, 2 runs (96 to 103 atoms): 129 to 141 s each on 16 vCPUs (AMD EPYC).", "optB88-vdW single point on a slab in our DFT code, with a search for lower electronic states, 2 runs (96 to 103 atoms): 46 to 53 s each on 16 vCPUs (AMD EPYC).", "RPBE single point on a slab in our DFT code, with a search for lower electronic states, 2 runs (96 to 103 atoms): 41 to 125 s each on 16 vCPUs (AMD EPYC, Intel Xeon).", "searches for saddles and their ends with a learned potential, and not DFT (103 atoms): 17 s on one shared H100.", "rev-vdW-DF2 force constants of an adsorbate by finite differences in our DFT code, 2 runs (103 atoms): 256 to 374 s each on 16 vCPUs (AMD EPYC)."]}